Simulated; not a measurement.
{"formula": "Hg2SO4", "space_group": "P2/c", "property": "Seebeck coefficient against doping and temperature", "of": {"carriers": "holes"}, "method": {"name": "Boltzmann equation at a constant relaxation time, on r²SCAN's bands with spin–orbit coupling and without rVV10", "program": "The DFT code and BoltzTraP2 26.3.1", "known_error": "In our only tests with gaps over 1 eV in r²SCAN, on three oxides and TiCoSb, whose gaps reach 2.2 eV, it fell short of all 14 measured coefficients, typically by a third. Our checks add no k-points between the lines that a note describes, so a value can occasionally be off by several times what they show, above all where many bands cross near an edge, as in a supercell."}, "notes": ["Each mass is that of one parabolic band with as many holes and the same conductivity or Seebeck coefficient.", "The values without an axis are for grains of all orientations side by side. In so low a symmetry the axes are the conductivity's principal ones, which are found anew at each doping and temperature.", "While one sign of carrier conducts, the coefficient depends on how the relaxation time changes with energy, and not on its length. The second set of values has scattering in proportion to the density of states, which in doped crystals missed measurements by more, nearly always falling short, and sometimes had the wrong sign.", "The highest power factor is sought among the dopings of 10¹⁷ to 10²¹ per cm³ that give the coefficient the carriers' own sign, and leave the Fermi level within 0.5 eV of the gap.", "Doping only moves the Fermi level in the static crystal's bands, which is crude at 10²¹ per cm³. Phonon drag and polarons are left out, and whether the crystal can be so doped or so heated isn't calculated.", "The remaining notes are on the crystal's structure and ground state.", "The gap in r²SCAN+rVV10 is typically 20 to 30% too narrow, by our tests."], "structure": {"cell": {"a": 6.309, "b": 4.366, "c": 8.332, "beta": 92.38}, "sites": [["Hg", "4g", 0.3089, 0.061, 0.0267], ["S", "2e", 0, 0.4402, 0.25], ["O", "4g", 0.0025, 0.2343, 0.1043], ["O", "4g", 0.1961, 0.3811, 0.7595]], "relaxed_in": "r²SCAN+rVV10", "starting_structure": "a measured one from the Crystallography Open Database"}, "values": {"net_doping_per_cm3": [1e+18, 1e+19, 1e+20, 1e+21], "seebeck_coefficient_microvolt_per_K": {"300 K": [433, 240, 86, 23], "600 K": [527, 331, 152, 46], "900 K": [586, 389, 203, 72]}, "seebeck_coefficient_with_scattering_by_density_of_states_microvolt_per_K": {"300 K": [382, 192, 47, -15], "600 K": [468, 272, 95, -20], "900 K": [520, 322, 135, -11]}, "seebeck_coefficient_by_axis_microvolt_per_K": {"best conducting": {"300 K": [432, 239, 85, 15], "600 K": [524, 328, 148, 29], "900 K": [579, 382, 193, 48]}, "second": {"300 K": [435, 242, 89, 32], "600 K": [533, 337, 160, 66], "900 K": [600, 403, 218, 98]}, "third": {"300 K": [431, 239, 85, 29], "600 K": [526, 330, 152, 58], "900 K": [589, 392, 207, 87]}}, "conductivity_over_relaxation_time_1e18_per_ohm_m_s": {"300 K": [0.049, 0.48, 4.3, 24], "600 K": [0.043, 0.43, 3.9, 22], "900 K": [0.037, 0.36, 3.4, 20]}, "conductivity_over_relaxation_time_by_axis_1e18_per_ohm_m_s": {"best conducting": {"300 K": [0.085, 0.84, 7.5, 36], "600 K": [0.075, 0.74, 6.7, 33], "900 K": [0.062, 0.62, 5.6, 29]}, "second": {"300 K": [0.038, 0.37, 3.4, 23], "600 K": [0.034, 0.34, 3.2, 22], "900 K": [0.031, 0.31, 2.9, 20]}, "third": {"300 K": [0.023, 0.23, 2.0, 11], "600 K": [0.02, 0.2, 1.8, 11], "900 K": [0.017, 0.17, 1.6, 10]}}, "fermi_level_below_the_valence_band_top_eV": {"300 K": [-0.06, 0.0, 0.11, 0.4], "600 K": [-0.19, -0.07, 0.09, 0.38], "900 K": [-0.34, -0.16, 0.04, 0.34]}, "conductivity_mass_in_electron_masses": {"300 K": [0.58, 0.59, 0.65, 1.2], "600 K": [0.65, 0.66, 0.72, 1.3], "900 K": [0.77, 0.77, 0.83, 1.4]}, "seebeck_mass_in_electron_masses": {"300 K": [0.62, 0.63, 0.65, 0.75], "600 K": [0.65, 0.65, 0.67, 0.78], "900 K": [0.69, 0.69, 0.71, 0.82]}, "highest_power_factor_over_relaxation_time_1e10_W_per_m_K2_s": {"300 K": 3.5, "600 K": 9.0, "900 K": 15}, "doping_at_that_power_factor_per_cm3": {"300 K": 4e+19, "600 K": 1e+20, "900 K": 2e+20}, "seebeck_coefficient_at_that_power_factor_microvolt_per_K": {"300 K": 138, "600 K": 144, "900 K": 154}, "gap_of_these_bands_eV": 2.42}, "ground_state": {"method": "r²SCAN+rVV10", "program": "dft", "energy_above_hull_meV_per_atom": 0, "magnetic_order": "none"}, "notes_on_the_results": {"notes": ["The bands have a gap of 2.42 eV, against a gap of 2.40 eV without spin–orbit coupling.", "Within 0.3 eV of their top, the valence bands have maxima at the zone-boundary point k = (0.5, 0.5, 0) (one valley). Here k is in the reciprocal axes of the conventional cell. Valleys with a barrier of under 15 meV between them count as one. Where two bands cross, the interpolation can make the crossing look like a valley.", "The sums count the calculated bands' states within 1.2 eV of the band edges, with BoltzTraP2's limit on the Fermi function's argument (fd._FD_XMAX) set to 60. For the second set, our script finds the mean squared velocity at each energy in bins of 0.005 meV, on up to eight randomly shifted k-meshes.", "BoltzTraP2 interpolated the bands from 801 k-points that symmetry leaves distinct, and misses further points near the edges by about 1 meV. The crystal's lattice planes lie up to 8.3 Å apart, so each k-point near a band edge was put on a line of 12 across the zone, at right angles to those planes. As a check, the sums were repeated with lines of half as many, and with a Fourier series that is smoother from one line to the next, each time with other random shifts. That changes the given tables of Seebeck coefficients and conductivities by 4% or less, with a coefficient's size taken as at least 86 μV/K and at most 500."]}, "run_times": {"this_property": ["r²SCAN single point, 2 runs (14 atoms): 8 s (48 k-points) and 19 s (180 k-points) on 4 vCPUs (AMD EPYC).", "r²SCAN single point with band energies (14 atoms, 48 k-points, bands at 96 k-points): 8 s on 16 vCPUs (AMD EPYC).", "r²SCAN single point with band energies, 2 runs (14 atoms, 48 k-points): 11 s (bands at 26 k-points) and 12 s (bands at 24 k-points) on 4 vCPUs (AMD EPYC).", "r²SCAN+SOC single point with band energies, 3 runs (14 atoms, 48 k-points): from 23 s (bands at 56 k-points) to 45 s (bands at 123 k-points) on 16 vCPUs (AMD EPYC), summing to 1.8 min.", "r²SCAN+SOC single point with band energies, 3 runs (14 atoms, 48 k-points, bands at 177 k-points): 76 to 85 s each on 16 vCPUs (Intel Xeon), summing to 4.0 min.", "BoltzTraP2, band interpolation and Boltzmann transport, 3 runs (14 atoms, 8 bands): from 11 s (585 irreducible k-points) to 13 s (801 irreducible k-points) on 4 vCPUs (AMD EPYC), summing to 37 s.", "BoltzTraP2, band interpolation and search for valleys (14 atoms, 8 bands, 276 irreducible k-points): 2 s on 4 vCPUs (Intel Xeon).", "Together these used 1.7 vCPU-hours."]}}